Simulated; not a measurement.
{"formula": "Sr2Ir3Zn2", "space_group": "C2/m", "property": "magnetic ground state among collinear orders", "method": {"name": "r²SCAN", "program": "dft", "known_error": "On metals with no moment on V to Ni or in an f shell in our tests, it told rightly whether a magnet has a net moment or is an antiferromagnet in 4 of 7, gave moments to 7 of 18 that have no magnetic order, and made weak magnets' moments several times too large. Its competing phases and elements may have used any of our builds. Put on one zero, their energies agreed within 0.13 meV per atom in nine of ten, but about one magnetic run in fifty ended in another state."}, "notes": ["The moments are spins alone, and a site's is that within a sphere whose radius is about 0.4 of its atom's shortest bond.", "A label such as Ir1 counts that element's sites, in the structure's order.", "The values with spin–orbit coupling rest on a further run, with no atom moved and the spins started along c. All the others leave it out."], "caution": "Some of these results are doubtful; see the notes after them.", "values": {"magnetic_order": "antiferromagnetic", "kind_of_order_is_decided_in_this_method": false, "net_moment_μB_per_formula_unit": 0.0, "site_moments_μB": {"Ir1": [0.28, -0.28], "Ir2": [0.25, -0.25]}, "with_spin_orbit": {"sizes_of_spin_moments_μB": {"Ir": 0.22}}, "without_it_on_the_same_k_points": {"sizes_of_spin_moments_μB": {"Ir": 0.27}}, "list_of_orders": [{"order": "the ground state's order (spins opposed in all of the Ir2–Ir2 pairs at 4.00 Å and all of the Ir1–Ir1 pairs at 6.56 Å)", "energy_meV_per_magnetic_atom": -1.8}, {"order": "parallel spins", "energy_meV_per_magnetic_atom": 0}, {"order": "spins opposed in half of the Ir2–Ir2 pairs at 4.00 Å and half of the Ir1–Ir1 pairs at 6.56 Å", "energy_meV_per_magnetic_atom": 2.2}]}, "structure": {"cell": {"a": 10.832, "b": 4.432, "c": 6.884, "beta": 121.22}, "sites": [["Sr", "4i", 0.3334, 0, 0.2211], ["Ir", "2a", 0, 0, 0], ["Ir", "4i", 0.0757, 0, 0.4162], ["Zn", "4i", 0.3621, 0, 0.7308]], "relaxed_in": "r²SCAN", "starting_structure": "a calculated one from the Alexandria database"}, "ground_state": {"method": "r²SCAN", "program": "dft", "energy_above_hull_meV_per_atom": 106}, "notes_on_the_results": {"notes": ["By their coarse meshes of k-points, the list's energies can be several meV off.", "The magnetic order is undecided, since the lowest states are too close to rank with confidence. One of them has a net moment of 0.6 μB per formula unit, and the values are for another. Spins are parallel out to 2.54 Å, and opposed in all of the Ir2–Ir2 pairs at 4.00 Å and in none of the Ir1–Ir1 pairs at 4.43 Å. The spins form alternating (010) layers, 2.2 Å apart. DFT often gives a metal weak moments that the real one lacks, so this one's may not be real.", "This is the lowest state found from 15 collinear starts. The list's distances and energies, per Ir, are from rougher runs with fewer k-points, on the structure relaxed from parallel spins. With the full k-points, and relaxed only where that promised a gain, this state lies 2.5 meV per Ir below parallel spins. Relaxing this order promised next to no gain, so its structure is the one to which the parallel start relaxed. The list leaves out further states, from +3.5 up."]}}